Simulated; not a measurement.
{"formula": "TiTaSe4", "space_group": "P2/m", "property": "Bader charges", "method": {"name": "r²SCAN+rVV10, with Bader's analysis of the density", "program": "our DFT code", "known_error": "In our tests on over 100 crystals, our DFT code's and VASP's mean charges of an element differed by 0.01 e in the median, and by about 0.3 e at most, in perchlorates, where our DFT code's match a calculation with all the electrons."}, "notes": ["A Bader charge is not an oxidation state: in a salt it's usually smaller, and in an alloy it also counts how the atoms share the space.", "Our own script averages the atoms' charges, and gives any maximum of the density on a bond between two like atoms of a non-metal or metalloid to those atoms.", "Electrons between the atoms, as in an electride, count as an atom's unless the density has a maximum there.", "The values leave out spin–orbit coupling."], "values": {"mean_charges_e": {"Ti": 1.66, "Ta": 1.8, "Se": -0.87}, "mean_basin_volumes_Å3": {"Ti": 9.6, "Ta": 13.3, "Se": 27.5}}, "structure": {"cell": {"a": 6.102, "b": 3.514, "c": 6.193, "beta": 89.93}, "sites": [["Ti", "1a", 0, 0, 0], ["Ta", "1e", 0.5, 0.5, 0], ["Se", "2m", 0.3308, 0, 0.7428], ["Se", "2n", 0.1644, 0.5, 0.2521]], "relaxed_in": "r²SCAN+rVV10", "starting_structure": "a calculated one from the Materials Project"}, "ground_state": {"method": "r²SCAN+rVV10", "program": "our DFT code", "energy_above_hull_meV_per_atom": 3, "magnetic_order": "none"}, "run_times": {"this_property": ["Our DFT code, r²SCAN+rVV10 single point with Bader charges (6 atoms, 660 k-points): 10 s on 16 vCPUs (AMD EPYC)."]}}